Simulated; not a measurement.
{"formula": "ZrCuAgIn", "space_group": "F-43m", "property": "relaxed structure and formation energy", "method": {"name": "r²SCAN", "program": "dft", "known_error": "On alloys and other crystals with few anions or none in our tests, it missed measured formation enthalpies by 0.05 eV per atom and volumes by 1.5% on average. Its competing phases and elements may have used any of our builds. Put on one zero, their energies agreed within 0.13 meV per atom in nine of ten, but about one magnetic run in fifty ended in another state."}, "notes": ["A learned potential took the relaxation's first steps, and DFT finished it. No distortion of lower symmetry was looked for, except any that an order of spins or orbitals brings, so the crystal may be unstable against one.", "The hull is built from a list of measured and predicted phases of these elements, in the same method. Most of those were relaxed by a learned potential and then loosely by DFT, which in a few left the potential's cell as it was.", "In our tests the cohesive energies of 22 transition metals missed by 0.4 eV per atom on average, and a compound carries its elements' errors in proportion.", "The states at the Fermi level are averaged over about 0.1 eV.", "The formation energy is relative to ω-Zr (lower in r²SCAN than its usual form), fcc Cu, fcc Ag and tetragonal In.", "Our list of phases has no other structure of this formula, so none was compared."], "values": {"formation_energy_eV_per_atom": -0.182, "energy_above_hull_meV_per_atom": 75, "cohesive_energy_eV_per_atom": 3.9, "band_gap_eV": 0.0, "states_at_fermi_level_per_eV_per_atom": 0.34, "unenhanced_sommerfeld_coefficient_mJ_per_K2_per_mol_of_atoms": 0.81, "density_g_per_cm3": 8.77, "volume_Å3_per_atom": 17.87, "magnetic_order": "none", "dimensions_of_bonding": 3, "is_polar": false, "nearest_neighbours_Å": {"Ag–In": 2.85, "Cu–In": 2.85, "Zr–Cu": 2.85}, "neighbours": {"Zr": "4 Cu at 2.85 Å, 4 Ag at 2.85 Å and 6 In at 3.29 Å", "Cu": "4 Zr at 2.85 Å, 4 In at 2.85 Å and 6 Ag at 3.29 Å", "Ag": "4 In at 2.85 Å, 4 Zr at 2.85 Å and 6 Cu at 3.29 Å", "In": "4 Cu at 2.85 Å, 4 Ag at 2.85 Å and 6 Zr at 3.29 Å"}, "lowest_mixture_of_other_formulas": [{"formula": "Zr2Cu2In", "space_group": "P4_2/mnm", "share_of_atoms": 0.312, "formation_energy_eV_per_atom": -0.344, "structure_is_from": "OQMD"}, {"formula": "ZrAgIn2", "space_group": "P4/mmm", "share_of_atoms": 0.25, "formation_energy_eV_per_atom": -0.317, "structure_is_from": "Alexandria"}, {"formula": "Cu2ZrIn", "space_group": "Fm-3m", "share_of_atoms": 0.25, "formation_energy_eV_per_atom": -0.281, "structure_is_from": "the Materials Project"}, {"formula": "Ag", "share_of_atoms": 0.188}], "energy_above_that_mixture_meV_per_atom": 75}, "structure": {"cell": {"a": 6.587}, "sites": [["Zr", "4a", 0, 0, 0], ["Cu", "4c", 0.25, 0.25, 0.25], ["Ag", "4d", 0.75, 0.75, 0.75], ["In", "4b", 0.5, 0.5, 0.5]], "relaxed_in": "r²SCAN", "before_relaxation": {"source": "a calculated one from the Open Quantum Materials Database", "space_group": "F-43m", "cell": {"a": 6.634}, "sites": [["Zr", "4a", 0, 0, 0], ["Cu", "4c", 0.25, 0.25, 0.25], ["Ag", "4d", 0.75, 0.75, 0.75], ["In", "4b", 0.5, 0.5, 0.5]]}}, "notes_on_the_results": {"notes": ["No lower state came from starting with parallel spins."]}, "run_times": {"relaxation_and_ground_state": ["The learned potential PET-MAD, first guess at the structure, which DFT may not use (4 atoms): 14 s on 4 vCPUs (AMD EPYC).", "r²SCAN single point, 4 runs (4 atoms): from 5 s (432 k-points, spin-polarised, light settings) to 6 s (432 k-points, light settings) on 4 vCPUs, summing to 23 s.", "r²SCAN relaxation, 2 runs (4 atoms, 4 steps): 7 s (8×8×8 k-mesh) and 14 s (14×14×14 k-mesh) on 4 vCPUs.", "r²SCAN single point with band energies (4 atoms, 9×9×9 k-mesh, bands at 108 k-points): 8 s on 4 vCPUs (Intel Xeon).", "Together these used 4.4 vCPU-minutes."]}}